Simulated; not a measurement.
{"material": "amorphous Sn₀.₈Dy₀.₂O₁.₉ on GaN", "family": "amorphous insulators on GaN and silicon carbide", "design": {"channel": "GaN", "host": "Sn", "guest": "Dy", "share": 0.2, "nitrogen": 0}, "what": "one periodic stack of amorphous Sn₀.₈Dy₀.₂O₁.₉ and GaN(0001), with two interfaces", "formula": "Dy8Ga120Sn32H18N120O85", "method": "Quenched from the melt with the learned potential PET-MAD, and partly relaxed in r²SCAN (our DFT code) with the channel's inner planes held. The barriers use this stack's line-up, HSE06 edges for the channel, and dielectric-dependent PBE0 edges for the vibrating glass. The channel is two mirrored halves, whose backs are capped with hydrogen and face each other across a gap.", "check_against_measurements": {"summary": "Barriers for holes were compared with 18 photoemission values from three groups, mostly of simple oxides on GaN. A change of insulator within one group's values was 0.63 eV off, against 1.03 eV for predicting no change, but among the metal oxides alone it was hardly better than predicting no change. Barriers for electrons failed the same check (1.6 eV off, no better than no change), and oxynitrides, the interface's own dipole and the other properties are unchecked.", "properties": {"barrier for holes": {"bar": "missed, with an error in a change of 0.63 eV, where 0.5 was allowed and predicting no change gives 1.03", "least_change_taken_as_resolved": "0.65 eV"}}, "failed": {"barrier for electrons": "an error in a change of 1.63 eV, against a bar of 0.50 and 1.60 for predicting no change"}}, "known_limit": "Against 12 measured cases on GaN and SiC, ten of this method's conduction edges were within about 0.8 eV, as often high as low. MgO's was about 3 eV too low, and that of an oxide of Al and Ti 1.5 eV too high. So a change in the barrier for electrons between insulators was no better than predicting none. Where our DFT code holds a lanthanide's 4f shell in the core, it uses pslibrary's PAW files with an added f projector. That projector was set by agreement with VASP, so a repeat in VASP isn't wholly independent.", "caveats": ["The learned potential treated Dy as Y. DFT has Dy with its 4f shell in the core, so the edges leave out any 4f levels.", "By our own rule, a cell is partly crystallised if its cations' strongest Bragg peak is over half a perfect crystal's. Glassy ones have 0.15 to 0.4 of it, and some lie between.", "The hybrid's gaps of these glasses can miss those of real films by about 2 eV either way. Silica's is 9.9 eV against a measured 8.9 (Afanas'ev and Stesmans, 2000), and MgO's barriers on GaN are 2.3 eV for holes and 0.1 for electrons, against a measured 1.2 and 2.8 (Supardan and colleagues, 2019)."], "quench_ps": 13.8, "partly_crystallised": false, "strongest_bragg_peak_of_the_cations": 0.278, "barriers_ev": {"electrons": -0.652, "holes": 0.97}, "r2scan_gap_at_one_k_point_ev": 1.626, "largest_force_left_ev_angstrom": 0.068, "structure_from_learned_potential": {"lattice_angstrom": [[9.567, 5.524, 0.0], [-9.567, 5.524, 0.0], [0.0, 0.0, 47.625]], "sites_fractional": [["Ga", 0.0013, 0.4988, 0.5898], ["Ga", 0.1647, 0.8332, 0.5865], ["Ga", 0.0051, 0.0021, 0.5885], ["Ga", 0.1714, 0.3346, 0.591], ["Ga", 0.336, 0.6635, 0.5898], ["Ga", 0.3363, 0.1675, 0.5882], ["Ga", 0.5061, 0.5043, 0.589], ["Ga", 0.6693, 0.8347, 0.5905], ["Ga", 0.5028, 0.0004, 0.5875], ["Ga", 0.6679, 0.3335, 0.5894], ["Ga", 0.8356, 0.6699, 0.5898], ["Ga", 0.8352, 0.1663, 0.5888], ["N", 0.1678, 0.6644, 0.5758], ["N", 0.3349, 0.0006, 0.575], ["N", 0.1721, 0.1707, 0.5755], ["N", 0.3359, 0.5001, 0.5756], ["N", 0.5006, 0.8321, 0.576], ["N", 0.5039, 0.3342, 0.5754], ["N", 0.6707, 0.6707, 0.5756], ["N", 0.8358, 0.0015, 0.5754], ["N", 0.6692, 0.1672, 0.5754], ["N", 0.8347, 0.4997, 0.5763], ["N", 0.0007, 0.8349, 0.5743], ["N", 0.0038, 0.3337, 0.5766], ["Ga", 0.1669, 0.6656, 0.5348], ["Ga", 0.3335, 0.0004, 0.5342], ["Ga", 0.1673, 0.1676, 0.5348], ["Ga", 0.3335, 0.4998, 0.535], ["Ga", 0.5002, 0.8325, 0.535], ["Ga", 0.5008, 0.3338, 0.5347], ["Ga", 0.6674, 0.6676, 0.535], ["Ga", 0.8332, 0.9998, 0.5349], ["Ga", 0.6674, 0.1671, 0.5345], ["Ga", 0.8336, 0.5002, 0.5352], ["Ga", 0.9994, 0.8335, 0.5342], ["Ga", 0.0011, 0.3335, 0.5352], ["N", 0.0, 0.5, 0.5212], ["N", 0.1667, 0.8333, 0.5212], ["N", 0.0, 0.0, 0.5212], ["N", 0.1667, 0.3333, 0.5212], ["N", 0.3333, 0.6667, 0.5212], ["N", 0.3333, 0.1667, 0.5212], ["N", 0.5, 0.5, 0.5212], ["N", 0.6667, 0.8333, 0.5212], ["N", 0.5, 0.0, 0.5212], ["N", 0.6667, 0.3333, 0.5212], ["N", 0.8333, 0.6667, 0.5212], ["N", 0.8333, 0.1667, 0.5212], ["Ga", 0.0, 0.5, 0.4801], ["Ga", 0.1667, 0.8333, 0.4801], ["Ga", 0.0, 0.0, 0.4801], ["Ga", 0.1667, 0.3333, 0.4801], ["Ga", 0.3333, 0.6667, 0.4801], ["Ga", 0.3333, 0.1667, 0.4801], ["Ga", 0.5, 0.5, 0.4801], ["Ga", 0.6667, 0.8333, 0.4801], ["Ga", 0.5, 0.0, 0.4801], ["Ga", 0.6667, 0.3333, 0.4801], ["Ga", 0.8333, 0.6667, 0.4801], ["Ga", 0.8333, 0.1667, 0.4801], ["N", 0.1667, 0.6667, 0.4666], ["N", 0.3333, 1.0, 0.4666], ["N", 0.1667, 0.1667, 0.4666], ["N", 0.3333, 0.5, 0.4666], ["N", 0.5, 0.8333, 0.4666], ["N", 0.5, 0.3333, 0.4666], ["N", 0.6667, 0.6667, 0.4666], ["N", 0.8333, 1.0, 0.4666], ["N", 0.6667, 0.1667, 0.4666], ["N", 0.8333, 0.5, 0.4666], ["N", 0.0, 0.8333, 0.4666], ["N", 1.0, 0.3333, 0.4666], ["Ga", 0.1667, 0.6667, 0.4255], ["Ga", 0.3333, 1.0, 0.4255], ["Ga", 0.1667, 0.1667, 0.4255], ["Ga", 0.3333, 0.5, 0.4255], ["Ga", 0.5, 0.8333, 0.4255], ["Ga", 0.5, 0.3333, 0.4255], ["Ga", 0.6667, 0.6667, 0.4255], ["Ga", 0.8333, 1.0, 0.4255], ["Ga", 0.6667, 0.1667, 0.4255], ["Ga", 0.8333, 0.5, 0.4255], ["Ga", 0.0, 0.8333, 0.4255], ["Ga", 1.0, 0.3333, 0.4255], ["N", 0.0, 0.5, 0.4121], ["N", 0.1667, 0.8333, 0.4121], ["N", 0.0, 0.0, 0.4121], ["N", 0.1667, 0.3333, 0.4121], ["N", 0.3333, 0.6667, 0.4121], ["N", 0.3333, 0.1667, 0.4121], ["N", 0.5, 0.5, 0.4121], ["N", 0.6667, 0.8333, 0.4121], ["N", 0.5, 0.0, 0.4121], ["N", 0.6667, 0.3333, 0.4121], ["N", 0.8333, 0.6667, 0.4121], ["N", 0.8333, 0.1667, 0.4121], ["Ga", 0.0, 0.5, 0.371], ["Ga", 0.1667, 0.8333, 0.371], ["Ga", 0.0, 0.0, 0.371], ["Ga", 0.1667, 0.3333, 0.371], ["Ga", 0.3333, 0.6667, 0.371], ["Ga", 0.3333, 0.1667, 0.371], ["Ga", 0.5, 0.5, 0.371], ["Ga", 0.6667, 0.8333, 0.371], ["Ga", 0.5, 0.0, 0.371], ["Ga", 0.6667, 0.3333, 0.371], ["Ga", 0.8333, 0.6667, 0.371], ["Ga", 0.8333, 0.1667, 0.371], ["N", 0.1667, 0.6667, 0.3576], ["N", 0.3333, 1.0, 0.3576], ["N", 0.1667, 0.1667, 0.3576], ["N", 0.3333, 0.5, 0.3576], ["N", 0.5, 0.8333, 0.3576], ["N", 0.5, 0.3333, 0.3576], ["N", 0.6667, 0.6667, 0.3576], ["N", 0.8333, 1.0, 0.3576], ["N", 0.6667, 0.1667, 0.3576], ["N", 0.8333, 0.5, 0.3576], ["N", 0.0, 0.8333, 0.3576], ["N", 1.0, 0.3333, 0.3576], ["H", 0.3333, 1.0, 0.3361], ["H", 0.1667, 0.1667, 0.3361], ["H", 0.3333, 0.5, 0.3361], ["H", 0.5, 0.8333, 0.3361], ["H", 0.6667, 0.6667, 0.3361], ["H", 0.6667, 0.1667, 0.3361], ["H", 0.8333, 0.5, 0.3361], ["H", 0.0, 0.8333, 0.3361], ["H", 1.0, 0.3333, 0.3361], ["Ga", 0.0011, 0.5032, 0.9994], ["Ga", 0.167, 0.8349, 0.9998], ["Ga", 0.0027, 0.0022, 0.9991], ["Ga", 0.1649, 0.3321, 0.0024], ["Ga", 0.333, 0.6667, 0.001], ["Ga", 0.3319, 0.1653, 0.0018], ["Ga", 0.4947, 0.4996, 0.0002], ["Ga", 0.6704, 0.8363, 0.0001], ["Ga", 0.5033, 0.0002, 0.001], ["Ga", 0.6702, 0.3347, 0.0014], ["Ga", 0.8353, 0.6679, 0.9995], ["Ga", 0.8359, 0.1696, 0.0005], ["N", 0.167, 0.6692, 0.0135], ["N", 0.3347, 0.9993, 0.0135], ["N", 0.1663, 0.1647, 0.0144], ["N", 0.3327, 0.5008, 0.0146], ["N", 0.5023, 0.8316, 0.0139], ["N", 0.4999, 0.3344, 0.0133], ["N", 0.6658, 0.6657, 0.0122], ["N", 0.8373, 0.0027, 0.0136], ["N", 0.6676, 0.1673, 0.0143], ["N", 0.8348, 0.5032, 0.0138], ["N", 0.0009, 0.835, 0.0135], ["N", 0.9988, 0.3369, 0.0141], ["Ga", 0.1664, 0.6669, 0.0543], ["Ga", 0.3333, 0.9993, 0.0545], ["Ga", 0.1661, 0.1657, 0.0549], ["Ga", 0.3336, 0.5004, 0.055], ["Ga", 0.5005, 0.8328, 0.0546], ["Ga", 0.5002, 0.3337, 0.0545], ["Ga", 0.6668, 0.6666, 0.0539], ["Ga", 0.8344, 0.0006, 0.0543], ["Ga", 0.6669, 0.1667, 0.0548], ["Ga", 0.8341, 0.5009, 0.0544], ["Ga", 0.0003, 0.8338, 0.0542], ["Ga", 0.9993, 0.3341, 0.0546], ["N", 0.0, 0.5, 0.068], ["N", 0.1667, 0.8333, 0.068], ["N", 0.0, 0.0, 0.068], ["N", 0.1667, 0.3333, 0.068], ["N", 0.3333, 0.6667, 0.068], ["N", 0.3333, 0.1667, 0.068], ["N", 0.5, 0.5, 0.068], ["N", 0.6667, 0.8333, 0.068], ["N", 0.5, 0.0, 0.068], ["N", 0.6667, 0.3333, 0.068], ["N", 0.8333, 0.6667, 0.068], ["N", 0.8333, 0.1667, 0.068], ["Ga", 0.0, 0.5, 0.1091], ["Ga", 0.1667, 0.8333, 0.1091], ["Ga", 0.0, 0.0, 0.1091], ["Ga", 0.1667, 0.3333, 0.1091], ["Ga", 0.3333, 0.6667, 0.1091], ["Ga", 0.3333, 0.1667, 0.1091], ["Ga", 0.5, 0.5, 0.1091], ["Ga", 0.6667, 0.8333, 0.1091], ["Ga", 0.5, 0.0, 0.1091], ["Ga", 0.6667, 0.3333, 0.1091], ["Ga", 0.8333, 0.6667, 0.1091], ["Ga", 0.8333, 0.1667, 0.1091], ["N", 0.1667, 0.6667, 0.1225], ["N", 0.3333, 1.0, 0.1225], ["N", 0.1667, 0.1667, 0.1225], ["N", 0.3333, 0.5, 0.1225], ["N", 0.5, 0.8333, 0.1225], ["N", 0.5, 0.3333, 0.1225], ["N", 0.6667, 0.6667, 0.1225], ["N", 0.8333, 1.0, 0.1225], ["N", 0.6667, 0.1667, 0.1225], ["N", 0.8333, 0.5, 0.1225], ["N", 0.0, 0.8333, 0.1225], ["N", 1.0, 0.3333, 0.1225], ["Ga", 0.1667, 0.6667, 0.1636], ["Ga", 0.3333, 1.0, 0.1636], ["Ga", 0.1667, 0.1667, 0.1636], ["Ga", 0.3333, 0.5, 0.1636], ["Ga", 0.5, 0.8333, 0.1636], ["Ga", 0.5, 0.3333, 0.1636], ["Ga", 0.6667, 0.6667, 0.1636], ["Ga", 0.8333, 1.0, 0.1636], ["Ga", 0.6667, 0.1667, 0.1636], ["Ga", 0.8333, 0.5, 0.1636], ["Ga", 0.0, 0.8333, 0.1636], ["Ga", 1.0, 0.3333, 0.1636], ["N", 0.0, 0.5, 0.177], ["N", 0.1667, 0.8333, 0.177], ["N", 0.0, 0.0, 0.177], ["N", 0.1667, 0.3333, 0.177], ["N", 0.3333, 0.6667, 0.177], ["N", 0.3333, 0.1667, 0.177], ["N", 0.5, 0.5, 0.177], ["N", 0.6667, 0.8333, 0.177], ["N", 0.5, 0.0, 0.177], ["N", 0.6667, 0.3333, 0.177], ["N", 0.8333, 0.6667, 0.177], ["N", 0.8333, 0.1667, 0.177], ["Ga", 0.0, 0.5, 0.2181], ["Ga", 0.1667, 0.8333, 0.2181], ["Ga", 0.0, 0.0, 0.2181], ["Ga", 0.1667, 0.3333, 0.2181], ["Ga", 0.3333, 0.6667, 0.2181], ["Ga", 0.3333, 0.1667, 0.2181], ["Ga", 0.5, 0.5, 0.2181], ["Ga", 0.6667, 0.8333, 0.2181], ["Ga", 0.5, 0.0, 0.2181], ["Ga", 0.6667, 0.3333, 0.2181], ["Ga", 0.8333, 0.6667, 0.2181], ["Ga", 0.8333, 0.1667, 0.2181], ["N", 0.1667, 0.6667, 0.2316], ["N", 0.3333, 1.0, 0.2316], ["N", 0.1667, 0.1667, 0.2316], ["N", 0.3333, 0.5, 0.2316], ["N", 0.5, 0.8333, 0.2316], ["N", 0.5, 0.3333, 0.2316], ["N", 0.6667, 0.6667, 0.2316], ["N", 0.8333, 1.0, 0.2316], ["N", 0.6667, 0.1667, 0.2316], ["N", 0.8333, 0.5, 0.2316], ["N", 0.0, 0.8333, 0.2316], ["N", 1.0, 0.3333, 0.2316], ["H", 0.3333, 1.0, 0.253], ["H", 0.1667, 0.1667, 0.253], ["H", 0.3333, 0.5, 0.253], ["H", 0.5, 0.8333, 0.253], ["H", 0.6667, 0.6667, 0.253], ["H", 0.6667, 0.1667, 0.253], ["H", 0.8333, 0.5, 0.253], ["H", 0.0, 0.8333, 0.253], ["H", 1.0, 0.3333, 0.253], ["O", 0.4406, 0.1417, 0.7245], ["Sn", 0.3661, 0.356, 0.6468], ["O", 0.5435, 0.3537, 0.9061], ["O", 0.3553, 0.1095, 0.7868], ["O", 0.9898, 0.5142, 0.961], ["O", 0.9803, 0.083, 0.8603], ["Dy", 0.1762, 0.4884, 0.667], ["O", 0.1511, 0.3183, 0.965], ["O", 0.0081, 0.515, 0.8405], ["O", 0.8254, 0.1738, 0.9622], ["Dy", 0.8728, 0.3359, 0.929], ["Sn", 0.8475, 0.3326, 0.8471], ["O", 0.3199, 0.6516, 0.9625], ["O", 0.3175, 0.4955, 0.8068], ["O", 0.7955, 0.1343, 0.7237], ["Sn", 0.2685, 0.0966, 0.8222], ["Sn", 0.3624, 0.2733, 0.7107], ["O", 0.6643, 0.3011, 0.6284], ["Dy", 0.346, 0.8293, 0.9326], ["O", 0.0853, 0.2357, 0.7277], ["Sn", 0.2719, 0.4743, 0.9417], ["O", 0.8388, 0.897, 0.8068], ["O", 0.381, 0.2645, 0.8474], ["O", 0.4839, 0.9985, 0.6268], ["O", 0.8531, 0.5161, 0.9123], ["O", 0.48, 0.3042, 0.6753], ["O", 0.1969, 0.355, 0.6296], ["O", 0.6388, 0.7963, 0.7668], ["O", 0.5757, 0.6144, 0.8154], ["O", 0.6534, 0.1752, 0.6769], ["Sn", 0.9573, 0.0952, 0.8157], ["O", 0.1595, 0.198, 0.808], ["O", 0.0387, 0.4196, 0.7616], ["O", 0.587, 0.0439, 0.7553], ["O", 0.1995, 0.0937, 0.6933], ["O", 0.9978, 0.7709, 0.6869], ["O", 0.6951, 0.6792, 0.9127], ["Sn", 0.9664, 0.3287, 0.7225], ["O", 0.8114, 0.1483, 0.8324], ["Sn", 0.6321, 0.1719, 0.7202], ["Sn", 0.0025, 0.6733, 0.9363], ["O", 0.3063, 0.3955, 0.6836], ["O", 0.7334, 0.6234, 0.7293], ["O", 0.1537, 0.6768, 0.9123], ["Dy", 0.1973, 0.3503, 0.7689], ["O", 0.1729, 0.691, 0.6699], ["Sn", 0.7769, 0.0365, 0.8721], ["O", 0.6936, 0.3493, 0.8632], ["O", 0.5858, 0.0113, 0.8664], ["O", 0.4615, 0.8503, 0.8025], ["Sn", 0.852, 0.0008, 0.6446], ["Sn", 0.5505, 0.7063, 0.8898], ["O", 0.795, 0.3689, 0.7242], ["Sn", 0.3983, 0.4481, 0.8392], ["Sn", 0.096, 0.2436, 0.8873], ["Sn", 0.8511, 0.5682, 0.7107], ["O", 0.2148, 0.3954, 0.8608], ["O", 0.3363, 0.1637, 0.9621], ["Sn", 0.1526, 0.6252, 0.749], ["O", 0.1702, 0.8413, 0.9602], ["Dy", 0.3681, 0.95, 0.7683], ["O", 0.4137, 0.702, 0.86], ["O", 0.7086, 0.8349, 0.862], ["Sn", 0.3244, 0.8268, 0.6447], ["Sn", 0.5048, 0.3302, 0.9457], ["O", 0.9657, 0.3131, 0.6781], ["Sn", 0.8418, 0.8444, 0.9359], ["Sn", 0.712, 0.5238, 0.8868], ["Sn", 0.4672, 0.6782, 0.7877], ["Sn", 0.1805, 0.024, 0.9339], ["Sn", 0.8268, 0.3196, 0.6527], ["O", 0.3547, 0.9723, 0.6743], ["O", 0.8295, 0.0069, 0.9132], ["O", 0.3368, 0.0155, 0.9141], ["O", 0.4582, 0.4718, 0.9606], ["O", 0.8543, 0.6922, 0.9607], ["O", 0.3323, 0.6653, 0.6291], ["O", 0.0877, 0.9321, 0.736], ["O", 0.0176, 0.0229, 0.6261], ["O", 0.1762, 0.7436, 0.7859], ["O", 0.9916, 0.49, 0.6296], ["Dy", 0.8762, 0.7646, 0.76], ["O", 0.0142, 0.9973, 0.96], ["O", 0.518, 0.5066, 0.6267], ["O", 0.9069, 0.1502, 0.7801], ["O", 0.3206, 0.6027, 0.7582], ["O", 0.8502, 0.4997, 0.6721], ["O", 0.8374, 0.1681, 0.6285], ["O", 0.1216, 0.5202, 0.7113], ["O", 0.1614, 0.826, 0.6253], ["O", 0.0925, 0.9149, 0.8264], ["O", 0.0994, 0.3913, 0.9143], ["O", 0.6701, 0.3438, 0.9629], ["Sn", 0.7453, 0.0024, 0.7585], ["O", 0.8719, 0.9908, 0.6841], ["Sn", 0.77, 0.7316, 0.8311], ["O", 0.6667, 0.1602, 0.9154], ["Sn", 0.1914, 0.9001, 0.7039], ["O", 0.5499, 0.5424, 0.8687], ["O", 0.2036, 0.1893, 0.9117], ["O", 0.8749, 0.6666, 0.8036], ["O", 0.2143, 0.7513, 0.8483], ["O", 0.3541, 0.1818, 0.6276], ["Sn", 0.493, 0.1557, 0.6524], ["Dy", 0.5015, 0.1542, 0.8824], ["Dy", 0.189, 0.576, 0.8753], ["O", 0.8485, 0.6635, 0.8602], ["O", 0.8994, 0.2569, 0.8822], ["O", 0.5073, 0.9761, 0.9633], ["O", 0.0095, 0.8478, 0.9166], ["O", 0.2767, 0.8213, 0.7297], ["O", 0.3909, 0.0356, 0.8442], ["O", 0.8669, 0.9401, 0.7416], ["Sn", 0.9942, 0.6741, 0.6496], ["O", 0.3641, 0.5763, 0.9078], ["O", 0.3627, 0.3499, 0.7465], ["Sn", 0.4224, 0.8733, 0.8419], ["O", 0.7028, 0.8631, 0.9615], ["Sn", 0.0623, 0.7193, 0.8208], ["Sn", 0.0132, 0.0422, 0.7134], ["Sn", 0.6751, 0.0141, 0.9393], ["O", 0.676, 0.8605, 0.6283], ["O", 0.5408, 0.8531, 0.9141], ["O", 0.8529, 0.6842, 0.6274], ["O", 0.9848, 0.648, 0.7424]]}, "structure_after_r2scan": {"lattice_angstrom": [[9.567, 5.524, 0.0], [-9.567, 5.524, 0.0], [0.0, 0.0, 47.625]], "sites_fractional": [["Ga", 0.9992, 0.4963, 0.5896], ["Ga", 0.1628, 0.8311, 0.5864], ["Ga", 0.0033, 0.0004, 0.5883], ["Ga", 0.1695, 0.333, 0.5905], ["Ga", 0.3341, 0.6615, 0.5895], ["Ga", 0.3342, 0.1655, 0.5879], ["Ga", 0.5041, 0.502, 0.5889], ["Ga", 0.6672, 0.8326, 0.5901], ["Ga", 0.5006, 0.9981, 0.5874], ["Ga", 0.6656, 0.3308, 0.5893], ["Ga", 0.8339, 0.6677, 0.5895], ["Ga", 0.8333, 0.1642, 0.5886], ["N", 0.1659, 0.6623, 0.5758], ["N", 0.333, 0.9986, 0.575], ["N", 0.1701, 0.1687, 0.5754], ["N", 0.3345, 0.4985, 0.5755], ["N", 0.499, 0.8305, 0.5759], ["N", 0.5022, 0.3323, 0.5754], ["N", 0.6689, 0.6685, 0.5756], ["N", 0.8341, 0.9997, 0.5753], ["N", 0.6672, 0.1649, 0.5754], ["N", 0.8327, 0.4972, 0.5763], ["N", 0.9993, 0.8333, 0.5744], ["N", 0.0017, 0.3315, 0.5765], ["Ga", 0.1667, 0.6654, 0.5348], ["Ga", 0.3333, 0.0002, 0.5342], ["Ga", 0.1671, 0.1674, 0.5347], ["Ga", 0.3334, 0.4997, 0.5349], ["Ga", 0.5, 0.8324, 0.5349], ["Ga", 0.5007, 0.3337, 0.5346], ["Ga", 0.6672, 0.6673, 0.535], ["Ga", 0.8331, 0.9997, 0.5348], ["Ga", 0.6671, 0.1668, 0.5345], ["Ga", 0.8332, 0.4999, 0.5351], ["Ga", 0.9992, 0.8333, 0.5342], ["Ga", 0.0008, 0.3333, 0.5351], ["N", 0.0, 0.5, 0.5212], ["N", 0.1667, 0.8333, 0.5212], ["N", 0.0, 0.0, 0.5212], ["N", 0.1667, 0.3333, 0.5212], ["N", 0.3333, 0.6667, 0.5212], ["N", 0.3333, 0.1667, 0.5212], ["N", 0.5, 0.5, 0.5212], ["N", 0.6667, 0.8333, 0.5212], ["N", 0.5, 0.0, 0.5212], ["N", 0.6667, 0.3333, 0.5212], ["N", 0.8333, 0.6667, 0.5212], ["N", 0.8333, 0.1667, 0.5212], ["Ga", 0.0, 0.5, 0.4801], ["Ga", 0.1667, 0.8333, 0.4801], ["Ga", 0.0, 0.0, 0.4801], ["Ga", 0.1667, 0.3333, 0.4801], ["Ga", 0.3333, 0.6667, 0.4801], ["Ga", 0.3333, 0.1667, 0.4801], ["Ga", 0.5, 0.5, 0.4801], ["Ga", 0.6667, 0.8333, 0.4801], ["Ga", 0.5, 0.0, 0.4801], ["Ga", 0.6667, 0.3333, 0.4801], ["Ga", 0.8333, 0.6667, 0.4801], ["Ga", 0.8333, 0.1667, 0.4801], ["N", 0.1667, 0.6667, 0.4666], ["N", 0.3333, 1.0, 0.4666], ["N", 0.1667, 0.1667, 0.4666], ["N", 0.3333, 0.5, 0.4666], ["N", 0.5, 0.8333, 0.4666], ["N", 0.5, 0.3333, 0.4666], ["N", 0.6667, 0.6667, 0.4666], ["N", 0.8333, 1.0, 0.4666], ["N", 0.6667, 0.1667, 0.4666], ["N", 0.8333, 0.5, 0.4666], ["N", 0.0, 0.8333, 0.4666], ["N", 1.0, 0.3333, 0.4666], ["Ga", 0.1667, 0.6667, 0.4255], ["Ga", 0.3333, 1.0, 0.4255], ["Ga", 0.1667, 0.1667, 0.4255], ["Ga", 0.3333, 0.5, 0.4255], ["Ga", 0.5, 0.8333, 0.4255], ["Ga", 0.5, 0.3333, 0.4255], ["Ga", 0.6667, 0.6667, 0.4255], ["Ga", 0.8333, 1.0, 0.4255], ["Ga", 0.6667, 0.1667, 0.4255], ["Ga", 0.8333, 0.5, 0.4255], ["Ga", 0.0, 0.8333, 0.4255], ["Ga", 1.0, 0.3333, 0.4255], ["N", 0.0, 0.5, 0.4121], ["N", 0.1667, 0.8333, 0.4121], ["N", 0.0, 0.0, 0.4121], ["N", 0.1667, 0.3333, 0.4121], ["N", 0.3333, 0.6667, 0.4121], ["N", 0.3333, 0.1667, 0.4121], ["N", 0.5, 0.5, 0.4121], ["N", 0.6667, 0.8333, 0.4121], ["N", 0.5, 0.0, 0.4121], ["N", 0.6667, 0.3333, 0.4121], ["N", 0.8333, 0.6667, 0.4121], ["N", 0.8333, 0.1667, 0.4121], ["Ga", 0.0, 0.5, 0.371], ["Ga", 0.1667, 0.8333, 0.371], ["Ga", 0.0, 0.0, 0.371], ["Ga", 0.1667, 0.3333, 0.371], ["Ga", 0.3333, 0.6667, 0.371], ["Ga", 0.3333, 0.1667, 0.371], ["Ga", 0.5, 0.5, 0.371], ["Ga", 0.6667, 0.8333, 0.371], ["Ga", 0.5, 0.0, 0.371], ["Ga", 0.6667, 0.3333, 0.371], ["Ga", 0.8333, 0.6667, 0.371], ["Ga", 0.8333, 0.1667, 0.371], ["N", 0.1667, 0.6667, 0.3576], ["N", 0.3333, 1.0, 0.3576], ["N", 0.1667, 0.1667, 0.3576], ["N", 0.3333, 0.5, 0.3576], ["N", 0.5, 0.8333, 0.3576], ["N", 0.5, 0.3333, 0.3576], ["N", 0.6667, 0.6667, 0.3576], ["N", 0.8333, 1.0, 0.3576], ["N", 0.6667, 0.1667, 0.3576], ["N", 0.8333, 0.5, 0.3576], ["N", 0.0, 0.8333, 0.3576], ["N", 1.0, 0.3333, 0.3576], ["H", 0.3333, 1.0, 0.3361], ["H", 0.1667, 0.1667, 0.3361], ["H", 0.3333, 0.5, 0.3361], ["H", 0.5, 0.8333, 0.3361], ["H", 0.6667, 0.6667, 0.3361], ["H", 0.6667, 0.1667, 0.3361], ["H", 0.8333, 0.5, 0.3361], ["H", 0.0, 0.8333, 0.3361], ["H", 1.0, 0.3333, 0.3361], ["Ga", 0.9992, 0.504, 0.9992], ["Ga", 0.1649, 0.835, 0.9997], ["Ga", 0.0007, 0.0023, 0.9991], ["Ga", 0.1638, 0.3321, 0.0023], ["Ga", 0.3312, 0.6673, 0.0012], ["Ga", 0.3298, 0.1651, 0.0017], ["Ga", 0.4936, 0.5008, 0.0001], ["Ga", 0.6687, 0.8369, 0.0], ["Ga", 0.501, 0.0004, 0.001], ["Ga", 0.6691, 0.3351, 0.0012], ["Ga", 0.8334, 0.6686, 0.9993], ["Ga", 0.8341, 0.17, 0.0002], ["N", 0.1651, 0.6697, 0.0135], ["N", 0.3327, 0.9995, 0.0134], ["N", 0.1647, 0.1645, 0.0144], ["N", 0.3314, 0.5012, 0.0145], ["N", 0.501, 0.8324, 0.0138], ["N", 0.4984, 0.3348, 0.013], ["N", 0.6645, 0.6666, 0.0121], ["N", 0.8358, 0.0033, 0.0134], ["N", 0.6661, 0.1676, 0.0141], ["N", 0.8332, 0.5037, 0.0136], ["N", 0.9992, 0.8352, 0.0133], ["N", 0.9978, 0.3374, 0.0137], ["Ga", 0.166, 0.6669, 0.0544], ["Ga", 0.333, 0.9993, 0.0546], ["Ga", 0.1658, 0.1657, 0.055], ["Ga", 0.3334, 0.5004, 0.055], ["Ga", 0.5004, 0.833, 0.0546], ["Ga", 0.5, 0.3337, 0.0545], ["Ga", 0.6667, 0.6667, 0.054], ["Ga", 0.8343, 0.0008, 0.0543], ["Ga", 0.6668, 0.1667, 0.0547], ["Ga", 0.8339, 0.501, 0.0544], ["Ga", 0.0001, 0.8338, 0.0542], ["Ga", 0.9991, 0.3342, 0.0545], ["N", 0.0, 0.5, 0.068], ["N", 0.1667, 0.8333, 0.068], ["N", 0.0, 0.0, 0.068], ["N", 0.1667, 0.3333, 0.068], ["N", 0.3333, 0.6667, 0.068], ["N", 0.3333, 0.1667, 0.068], ["N", 0.5, 0.5, 0.068], ["N", 0.6667, 0.8333, 0.068], ["N", 0.5, 0.0, 0.068], ["N", 0.6667, 0.3333, 0.068], ["N", 0.8333, 0.6667, 0.068], ["N", 0.8333, 0.1667, 0.068], ["Ga", 0.0, 0.5, 0.1091], ["Ga", 0.1667, 0.8333, 0.1091], ["Ga", 0.0, 0.0, 0.1091], ["Ga", 0.1667, 0.3333, 0.1091], ["Ga", 0.3333, 0.6667, 0.1091], ["Ga", 0.3333, 0.1667, 0.1091], ["Ga", 0.5, 0.5, 0.1091], ["Ga", 0.6667, 0.8333, 0.1091], ["Ga", 0.5, 0.0, 0.1091], ["Ga", 0.6667, 0.3333, 0.1091], ["Ga", 0.8333, 0.6667, 0.1091], ["Ga", 0.8333, 0.1667, 0.1091], ["N", 0.1667, 0.6667, 0.1225], ["N", 0.3333, 1.0, 0.1225], ["N", 0.1667, 0.1667, 0.1225], ["N", 0.3333, 0.5, 0.1225], ["N", 0.5, 0.8333, 0.1225], ["N", 0.5, 0.3333, 0.1225], ["N", 0.6667, 0.6667, 0.1225], ["N", 0.8333, 1.0, 0.1225], ["N", 0.6667, 0.1667, 0.1225], ["N", 0.8333, 0.5, 0.1225], ["N", 0.0, 0.8333, 0.1225], ["N", 1.0, 0.3333, 0.1225], ["Ga", 0.1667, 0.6667, 0.1636], ["Ga", 0.3333, 1.0, 0.1636], ["Ga", 0.1667, 0.1667, 0.1636], ["Ga", 0.3333, 0.5, 0.1636], ["Ga", 0.5, 0.8333, 0.1636], ["Ga", 0.5, 0.3333, 0.1636], ["Ga", 0.6667, 0.6667, 0.1636], ["Ga", 0.8333, 1.0, 0.1636], ["Ga", 0.6667, 0.1667, 0.1636], ["Ga", 0.8333, 0.5, 0.1636], ["Ga", 0.0, 0.8333, 0.1636], ["Ga", 1.0, 0.3333, 0.1636], ["N", 0.0, 0.5, 0.177], ["N", 0.1667, 0.8333, 0.177], ["N", 0.0, 0.0, 0.177], ["N", 0.1667, 0.3333, 0.177], ["N", 0.3333, 0.6667, 0.177], ["N", 0.3333, 0.1667, 0.177], ["N", 0.5, 0.5, 0.177], ["N", 0.6667, 0.8333, 0.177], ["N", 0.5, 0.0, 0.177], ["N", 0.6667, 0.3333, 0.177], ["N", 0.8333, 0.6667, 0.177], ["N", 0.8333, 0.1667, 0.177], ["Ga", 0.0, 0.5, 0.2181], ["Ga", 0.1667, 0.8333, 0.2181], ["Ga", 0.0, 0.0, 0.2181], ["Ga", 0.1667, 0.3333, 0.2181], ["Ga", 0.3333, 0.6667, 0.2181], ["Ga", 0.3333, 0.1667, 0.2181], ["Ga", 0.5, 0.5, 0.2181], ["Ga", 0.6667, 0.8333, 0.2181], ["Ga", 0.5, 0.0, 0.2181], ["Ga", 0.6667, 0.3333, 0.2181], ["Ga", 0.8333, 0.6667, 0.2181], ["Ga", 0.8333, 0.1667, 0.2181], ["N", 0.1667, 0.6667, 0.2316], ["N", 0.3333, 1.0, 0.2316], ["N", 0.1667, 0.1667, 0.2316], ["N", 0.3333, 0.5, 0.2316], ["N", 0.5, 0.8333, 0.2316], ["N", 0.5, 0.3333, 0.2316], ["N", 0.6667, 0.6667, 0.2316], ["N", 0.8333, 1.0, 0.2316], ["N", 0.6667, 0.1667, 0.2316], ["N", 0.8333, 0.5, 0.2316], ["N", 0.0, 0.8333, 0.2316], ["N", 1.0, 0.3333, 0.2316], ["H", 0.3333, 1.0, 0.253], ["H", 0.1667, 0.1667, 0.253], ["H", 0.3333, 0.5, 0.253], ["H", 0.5, 0.8333, 0.253], ["H", 0.6667, 0.6667, 0.253], ["H", 0.6667, 0.1667, 0.253], ["H", 0.8333, 0.5, 0.253], ["H", 0.0, 0.8333, 0.253], ["H", 1.0, 0.3333, 0.253], ["O", 0.4315, 0.1361, 0.7242], ["Sn", 0.3611, 0.3521, 0.6466], ["O", 0.5347, 0.3526, 0.9066], ["O", 0.3393, 0.1004, 0.7866], ["O", 0.9857, 0.5151, 0.9607], ["O", 0.9699, 0.0872, 0.86], ["Dy", 0.166, 0.4786, 0.6664], ["O", 0.1559, 0.3165, 0.9648], ["O", 0.9971, 0.5138, 0.8397], ["O", 0.8209, 0.1752, 0.962], ["Dy", 0.8647, 0.3372, 0.929], ["Sn", 0.8357, 0.335, 0.8479], ["O", 0.3139, 0.6521, 0.9628], ["O", 0.3084, 0.4907, 0.8069], ["O", 0.7839, 0.125, 0.7233], ["Sn", 0.2554, 0.0935, 0.822], ["Sn", 0.3535, 0.2677, 0.7104], ["O", 0.6571, 0.2936, 0.6283], ["Dy", 0.3393, 0.8266, 0.9328], ["O", 0.0762, 0.2281, 0.728], ["Sn", 0.2666, 0.4761, 0.9418], ["O", 0.8248, 0.9011, 0.8076], ["O", 0.3718, 0.2634, 0.8461], ["O", 0.4765, 0.9928, 0.6267], ["O", 0.846, 0.5173, 0.9118], ["O", 0.4726, 0.2979, 0.6752], ["O", 0.192, 0.3503, 0.6291], ["O", 0.6264, 0.7867, 0.7666], ["O", 0.5666, 0.6148, 0.8165], ["O", 0.6437, 0.1674, 0.6768], ["Sn", 0.9446, 0.0996, 0.8154], ["O", 0.1455, 0.1931, 0.8069], ["O", 0.0304, 0.4126, 0.7613], ["O", 0.5726, 0.0316, 0.7542], ["O", 0.1903, 0.0874, 0.6936], ["O", 0.9918, 0.7619, 0.6864], ["O", 0.6884, 0.6825, 0.9125], ["Sn", 0.9559, 0.3199, 0.7226], ["O", 0.8023, 0.1544, 0.8324], ["Sn", 0.6219, 0.1639, 0.72], ["Sn", 0.9958, 0.6735, 0.9361], ["O", 0.2973, 0.3882, 0.6833], ["O", 0.7217, 0.6146, 0.7279], ["O", 0.1457, 0.6771, 0.9119], ["Dy", 0.1933, 0.3489, 0.7686], ["O", 0.1675, 0.6824, 0.6695], ["Sn", 0.7674, 0.0386, 0.8723], ["O", 0.6805, 0.3511, 0.8629], ["O", 0.5777, 0.0145, 0.8654], ["O", 0.4508, 0.8478, 0.8026], ["Sn", 0.847, 0.9951, 0.6445], ["Sn", 0.5419, 0.7082, 0.8899], ["O", 0.7834, 0.3602, 0.7238], ["Sn", 0.3883, 0.4468, 0.8398], ["Sn", 0.0857, 0.2426, 0.8879], ["Sn", 0.8412, 0.5595, 0.71], ["O", 0.2056, 0.3943, 0.8613], ["O", 0.3316, 0.1633, 0.9619], ["Sn", 0.1411, 0.6176, 0.7486], ["O", 0.1647, 0.841, 0.96], ["Dy", 0.356, 0.9414, 0.7683], ["O", 0.403, 0.7043, 0.8605], ["O", 0.698, 0.8367, 0.862], ["Sn", 0.3189, 0.8202, 0.6449], ["Sn", 0.5006, 0.3306, 0.9462], ["O", 0.9565, 0.3036, 0.6781], ["Sn", 0.8365, 0.8461, 0.9357], ["Sn", 0.7011, 0.5247, 0.8872], ["Sn", 0.4568, 0.6752, 0.7885], ["Sn", 0.1747, 0.0224, 0.9337], ["Sn", 0.8185, 0.3114, 0.6526], ["O", 0.345, 0.9656, 0.6742], ["O", 0.8244, 0.0096, 0.913], ["O", 0.3294, 0.012, 0.914], ["O", 0.458, 0.4752, 0.9604], ["O", 0.8474, 0.6916, 0.9604], ["O", 0.3276, 0.6606, 0.6288], ["O", 0.0726, 0.9197, 0.7354], ["O", 0.0127, 0.0177, 0.6262], ["O", 0.1625, 0.7384, 0.7855], ["O", 0.9853, 0.4825, 0.6295], ["Dy", 0.863, 0.7548, 0.759], ["O", 0.0094, 0.9973, 0.9599], ["O", 0.5133, 0.5019, 0.6266], ["O", 0.8882, 0.1458, 0.7796], ["O", 0.311, 0.5999, 0.7589], ["O", 0.841, 0.4916, 0.6715], ["O", 0.8323, 0.1626, 0.6284], ["O", 0.1093, 0.5117, 0.711], ["O", 0.1566, 0.8184, 0.6252], ["O", 0.0801, 0.9115, 0.8264], ["O", 0.0915, 0.3891, 0.9151], ["O", 0.6673, 0.3431, 0.9625], ["Sn", 0.7319, 0.993, 0.7583], ["O", 0.8648, 0.981, 0.6839], ["Sn", 0.7624, 0.7355, 0.8313], ["O", 0.659, 0.1595, 0.9149], ["Sn", 0.1826, 0.8947, 0.7037], ["O", 0.5351, 0.5394, 0.87], ["O", 0.194, 0.1828, 0.9105], ["O", 0.8635, 0.668, 0.8035], ["O", 0.2035, 0.7484, 0.8475], ["O", 0.3485, 0.1774, 0.6274], ["Sn", 0.4845, 0.149, 0.6523], ["Dy", 0.4927, 0.1526, 0.8827], ["Dy", 0.1781, 0.5758, 0.8751], ["O", 0.8353, 0.6625, 0.8602], ["O", 0.8911, 0.2614, 0.8825], ["O", 0.5009, 0.9768, 0.9631], ["O", 0.0028, 0.8477, 0.9161], ["O", 0.2646, 0.8141, 0.7296], ["O", 0.3778, 0.0344, 0.8448], ["O", 0.8551, 0.9325, 0.7417], ["Sn", 0.9889, 0.6657, 0.6493], ["O", 0.3542, 0.5823, 0.908], ["O", 0.3587, 0.3495, 0.7458], ["Sn", 0.4113, 0.874, 0.8419], ["O", 0.6974, 0.864, 0.9612], ["Sn", 0.0508, 0.7172, 0.8203], ["Sn", 0.0033, 0.0351, 0.7138], ["Sn", 0.6692, 0.0155, 0.9393], ["O", 0.6723, 0.855, 0.628], ["O", 0.5356, 0.8576, 0.9136], ["O", 0.8495, 0.6783, 0.6271], ["O", 0.9711, 0.6368, 0.7422]]}, "definitions": "The barrier for holes is the channel's valence edge less the insulator's, and that for electrons is the insulator's conduction edge less the channel's. By our own rule, the glass's valence edge passes over one filled level for every 20 anions, which in oxides usually puts it 0.2 to 0.7 eV under the highest, and with nitrogen can put it further. Its conduction edge passes over up to as many empty levels that are spread over fewer than ten atoms.", "run_times": ["r²SCAN and HSE06 on the channel's crystal in our DFT code (4 atoms): 11 s on 16 vCPUs (Intel Xeon).", "melt, quench and vibrations of the glass with PET-MAD, 6 runs (116 atoms): 2,142 to 3,039 s each on 4 vCPUs (AMD EPYC).", "r²SCAN relaxation of the glass in our DFT code, 6 runs (116 atoms): 229 to 1,131 s each on 16 vCPUs (AMD EPYC, Intel Xeon).", "levels of the glass in our DFT code, once with HSE06 and twice with dielectric-dependent PBE0, 6 runs (116 atoms): 370 to 496 s each on 16 vCPUs (AMD EPYC).", "melt and quench of the insulator on the channel with PET-MAD, 10 runs (293 atoms): 762 to 4,343 s each on 16 vCPUs (AMD EPYC, Intel Xeon).", "r²SCAN relaxation of the stack in our DFT code, 10 runs (383 atoms): 339 to 1,789 s each on 16 vCPUs (AMD EPYC, Intel Xeon)."]}